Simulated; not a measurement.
{"formula": "Bi2Sn3Te6", "space_group": "R-3m", "property": "one free layer's structure and bands, and the energy to peel it off the crystal", "method": {"name": "r²SCAN+rVV10, with HSE06 for the gap that is marked so", "program": "dft", "known_error": "In our tests its exfoliation energies lay within the wide scatter of measurements for three crystals and 35% under the one measurement for a fourth, the gaps of 11 monolayers were on average a fifth narrower than tunnelling spectra give on a substrate (which itself narrows them), and the ionisation energies of three dichalcogenides were within 0.15 eV of the usual values on a substrate, so that with the narrow gaps their affinities came out 0.4 to 0.6 eV too large, while wide-gap BN's ionisation energy was 1.5 eV too small. Those tests were all without HSE06."}, "notes": ["Here k is in the reciprocal vectors of the layer's cell.", "The layer's other figures leave out spin–orbit coupling.", "The shortest contact between the crystal's layers is Te–Te.", "The layer was relaxed with about 14 Å of vacuum between its images, keeping its symmetry, and wasn't tested for distortions or unstable vibrations. Its cell is converged to about 0.3% by its stress, with any steps made between relaxations in fixed cells.", "The space group and the ground state are the bulk crystal's, as are the sizes of the errors in the later notes, though their warnings about the method hold for the layer too.", "The remaining notes are on the crystal's structure and ground state.", "Without spin–orbit coupling, the gap in r²SCAN+rVV10 of a compound of Pb, Bi or Po can be far wider than the real one, as it is in PbTe and Bi₂Te₃.", "With spin–orbit coupling a gap in r²SCAN+rVV10 is usually too narrow, so it needn't be nearer the real one than the gap without."], "caution": "Some of these results are doubtful; see the notes after them.", "structure": {"free_layer": {"layer_group_in_its_standard_setting": "p-3m1", "cell": {"a": 4.427, "b": 4.427, "gamma": 120.0}, "columns": ["element", "x", "y", "height_Å"], "atoms": [["Bi", 0.6667, 0.3333, -7.599], ["Bi", 0.3333, 0.6667, 7.599], ["Sn", 0.3333, 0.6667, -3.722], ["Sn", 0.0, 0.0, 0.0], ["Sn", 0.6667, 0.3333, 3.722], ["Te", 0.3333, 0.6667, -9.271], ["Te", 0.0, 0.0, -5.54], ["Te", 0.6667, 0.3333, -1.846], ["Te", 0.3333, 0.6667, 1.846], ["Te", 0.0, 0.0, 5.54], ["Te", 0.6667, 0.3333, 9.271]], "relaxed_in": "r²SCAN+rVV10"}, "bulk_crystal": {"cell": {"a": 4.439, "c": 64.201}, "sites": [["Bi", "6c", 0, 0, 0.4512], ["Sn", "3a", 0, 0, 0], ["Sn", "6c", 0, 0, 0.2756], ["Te", "6c", 0, 0, 0.0861], ["Te", "6c", 0, 0, 0.1893], ["Te", "6c", 0, 0, 0.3621]], "relaxed_in": "r²SCAN+rVV10", "starting_structure": "a calculated one, made by putting other elements into a structure from the Materials Project or the Crystallography Open Database and relaxing it with the learned potential PET-OMat"}}, "values": {"exfoliation_energy_meV_per_Å2": 18.9, "exfoliation_energy_meV_per_atom": 29, "layer_band_gap_eV": 0.56, "layer_gap_is_direct": null, "layer_least_direct_gap_eV": 0.58, "layer_least_direct_gap_at": "Γ", "layer_band_gap_hse06_eV": 0.67, "layer_band_gap_with_spin_orbit_eV": 0.1, "layer_ionisation_energy_eV": 4.8, "layer_electron_affinity_eV": 4.24, "layer_magnetic_order": "none", "layer_thickness_between_outermost_nuclei_Å": 18.54, "layer_strain_when_freed_percent": -0.3, "layer_spacing_in_the_crystal_Å": 21.4, "shortest_contact_between_layers_Å": 3.87}, "ground_state": {"method": "r²SCAN+rVV10", "program": "dft", "energy_above_hull_meV_per_atom": 3, "magnetic_order": "none"}, "notes_on_the_results": {"notes": ["The layer's gap comes out indirect, with its valence top at a point near k = (0.03, 0.01) and its conduction bottom at Γ, but by under 0.1 eV, too little for the method to settle.", "In HSE06, by the DFT code, at the same positions and without spin–orbit coupling, the layer's gap is 0.67 eV, direct or nearly so. The crystal's gap in HSE06 is 0.56 eV.", "In the DFT code's r²SCAN+rVV10, the layer's gap is 0.10 eV with spin–orbit coupling and 0.56 eV without. The gaps alone don't show whether it has inverted the bands."]}, "run_times": {"this_property": ["r²SCAN+rVV10 single point, 7 runs (11 atoms): from 11 s (36 k-points, cell with vacuum) to 24 s (98 k-points) on 4 vCPUs (AMD EPYC), summing to 1.9 min.", "r²SCAN+rVV10 single point (11 atoms, 98 k-points): 14 s on 16 vCPUs (AMD EPYC).", "r²SCAN+rVV10 relaxation in a fixed cell, 3 runs (11 atoms, 49 k-points, cell with vacuum): from 8 s (5 steps) to 10 s (4 steps) on 16 vCPUs (AMD EPYC), summing to 26 s.", "r²SCAN+rVV10 single point with band energies, 4 runs (11 atoms, 49 k-points, cell with vacuum): from 11 s (bands at 42 k-points) to 13 s (bands at 38 k-points) on 16 vCPUs (AMD EPYC), summing to 48 s.", "r²SCAN+rVV10 single point with band energies, 2 runs (11 atoms, 49 k-points, bands at 8 k-points, cell with vacuum): 16 s each on 4 vCPUs (AMD EPYC).", "HSE06 single point with band energies, 2 runs (11 atoms): 42 s (36 k-points, bands at 4 k-points, cell with vacuum) and 52 s (49 k-points, bands at 5 k-points) on 16 vCPUs (AMD EPYC).", "r²SCAN+rVV10+SOC single point with band energies, 2 runs (11 atoms, 36 k-points, cell with vacuum): 39 s (bands at 9 k-points) and 41 s (with a search for the band edges over many further k-points) on 16 vCPUs (AMD EPYC).", "Together these used 79 vCPU-minutes."]}}